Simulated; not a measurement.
{"formula": "Ba4IrPt", "space_group": "C2/c", "property": "electric field gradients and quadrupole couplings", "method": {"name": "r²SCAN+rVV10", "program": "our DFT code", "known_error": "In our tests on 74 crystals, 83 quadrupole couplings of various elements lay typically 10% from the measured ones, and within 25% four times in five, though small ones can be far off."}, "notes": ["The gradients are for atoms at rest. Vzz is the tensor's principal value of largest size. A coupling is the size of eQVzz/h, for the isotope's tabulated quadrupole moment Q (Stone, IAEA, INDC(NDS)-0833, 2021). A site's number counts its element's sites in the structure's order. The gradients are calculated with harder PAW data than usual, which can change the gradients at elements other than Ir by about a tenth.", "Spin–orbit coupling is left out, which can move the gradients at and beside Ir and Pt. In our tests it moved some heavy elements' by next to nothing, and Bi's in Bi₂Se₃ by over half.", "The gradient at Pt is what is left of large parts that cancel. In our repeats of gradients over 0.3 × 10²¹ V/m² that passed our other checks, our DFT code's and VASP's sizes differed by over a quarter at 3 of 36 sites of Pd and 12 of 55 of Pt.", "The gradient at Ir is less sure than the known error says. In our repeats of gradients over 0.3 × 10²¹ V/m² that passed our other checks, our DFT code's and VASP's sizes differed by over a quarter at 17 of 48 sites of Ni and 12 of 44 of Ir, against 4% of all others."], "caution": "Some of these results are doubtful; see the notes after them.", "values": {"sites": {"Ba1": {"Vzz_1e21_V_per_m2": -5.45, "asymmetry": 0.09, "isotope": "137Ba", "quadrupole_coupling_size_MHz": 31.1, "highest_NQR_line_MHz": 15.6}, "Ba2": {"Vzz_1e21_V_per_m2": -5.08, "asymmetry": 0.38, "isotope": "137Ba", "quadrupole_coupling_size_MHz": 29.0, "highest_NQR_line_MHz": 14.8}}}, "structure": {"cell": {"a": 9.113, "b": 17.813, "c": 7.703, "beta": 126.19}, "sites": [["Ba", "8f", 0.2411, 0.182, 0.249], ["Ba", "8f", 0.2438, 0.0489, 0.7423], ["Ir", "4e", 0, 0.0806, 0.25], ["Pt", "4e", 0, 0.574, 0.25]], "relaxed_in": "r²SCAN+rVV10", "starting_structure": "a calculated one from the Alexandria database"}, "ground_state": {"method": "r²SCAN+rVV10", "program": "our DFT code", "energy_above_hull_meV_per_atom": 84, "magnetic_order": "none"}, "notes_on_the_results": {"notes": ["By Löwdin's projections, Ir's d orbitals hold 8.35 electrons, and dxy + dx²−y² − (dxz + dyz)/2 − dz² is +0.03, with z along the axis of Vzz. These counts move charge from anions to cations, so they compare only between sites with like neighbours, and to about 0.03 electron. A positive imbalance makes Vzz more positive, but uneven p orbitals, which aren't counted, often outweigh it.", "At Ba1, Ba2 and Pt, a coarser mesh of k-points may change the gradient by up to a quarter, or by 0.04 × 10²¹ V/m² where it is small."]}, "run_times": {"this_property": ["Our DFT code, r²SCAN+rVV10 single point with electric field gradients, 2 runs (12 atoms, 800 eV cutoff): 90 s (189 k-points) and 2.1 min (384 k-points) on 16 vCPUs.", "Our DFT code, r²SCAN+rVV10 single point (12 atoms, 189 k-points): 42 s on 16 vCPUs (AMD EPYC).", "Together these used 69 vCPU-minutes."]}}